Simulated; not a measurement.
{"formula": "LaTiB4", "space_group": "P6/mmm", "property": "orbital make-up of the electronic states", "method": {"name": "r²SCAN, with Löwdin's projections of the states", "program": "our DFT code", "known_error": "In our tests on 61 crystals, our DFT code and VASP agreed within 0.05 eV on a centre and 1 point on a share nine times in ten, but another choice of orbitals often changes a share by 10 to 60% of itself, and typically moves a centre by 0.1 eV, or by 0.3 for an early metal's d and 0.7 for a metal's p."}, "notes": ["Our DFT code projects the states on free atoms' orbitals, made orthogonal by Löwdin's method, and our own script averages over energy, so counts and shares are approximate.", "A shell's centre is the mean energy of the middle 80% of its filled states, over all its element's atoms, and its marks are the means around their 10% and 90% points. Its count includes its share of the bonds, so a formally empty shell has one too.", "Energies are from the Fermi level, and states are counted down to −12 eV, or −17 for La 5d, Ti 3d and B 2p. A shell may have gaps between its marks, so its centre is a mean and needn't be a level. Weight in a distant band can pull a mark far out, and the centre too.", "Densities of states are of both spins, and are converged to about 5%, except beside narrow peaks and in dips. Those at the Fermi level are averaged over about 0.1 eV, so beside a steep edge they take in its tail.", "The rest of the states lies in shells that aren't named, such as most elements' outer s, or in no orbital, as between the atoms. Most metals' empty p shells aren't projected on, so their neighbours' counts and shares take in part of that weight.", "The d shell of La is wide enough to take in part of the neighbours' states, so its weight in the filled states and at the Fermi level can be too high.", "The f shell of La is empty in the free atom, so its count is mixed in from other states, and its weight in the filled states and at the Fermi level depends much on the projection."], "values": {"filled_shells": {"La 5d": {"electrons_per_atom": 2.2, "centre_eV": -2.71, "lower_mark_eV": -10.6, "upper_mark_eV": -0.3}, "La 4f": {"electrons_per_atom": 0.3, "centre_eV": -1.43, "lower_mark_eV": -5.1, "upper_mark_eV": -0.2}, "Ti 3d": {"electrons_per_atom": 2.7, "centre_eV": -2.88, "lower_mark_eV": -7.6, "upper_mark_eV": -0.6}, "B 2p": {"electrons_per_atom": 2.5, "centre_eV": -3.89, "lower_mark_eV": -8.7, "upper_mark_eV": -1.3}}, "states_at_the_fermi_level_per_eV_per_atom": 0.31, "mean_states_per_eV_per_atom_in_ranges_from_the_fermi_level": {"−1.5 to 0 eV": 0.36, "−0.3 to 0 eV": 0.31, "0 to 0.3 eV": 0.28, "0 to 1.5 eV": 0.25}, "shares_at_the_fermi_level_percent": {"La 5d": 38, "Ti 3d": 26, "B 2p": 21, "La 4f": 7, "the rest": 8}, "states_at_the_fermi_level_per_eV_per_atom_of_its_element": {"La 5d": 0.71, "La 4f": 0.13, "Ti 3d": 0.49, "B 2p": 0.099}}, "structure": {"cell": {"a": 3.121, "c": 7.751}, "sites": [["La", "1a", 0, 0, 0], ["Ti", "1b", 0, 0, 0.5], ["B", "4h", "1/3", "2/3", 0.2982]], "relaxed_in": "r²SCAN", "starting_structure": "a calculated one from the Open Quantum Materials Database"}, "ground_state": {"method": "r²SCAN", "program": "our DFT code", "energy_above_hull_meV_per_atom": 128, "magnetic_order": "none"}, "notes_on_the_results": {"notes": ["Within 1.5 eV of the Fermi level the density of states, per eV and atom and averaged over about 0.1 eV, is highest (0.54) at the upper end of that range. Within 1.5 eV of the Fermi level it is lowest (0.11) at +0.75 eV."]}, "run_times": {"this_property": ["Our DFT code, r²SCAN single point with density of states (6 atoms, 845 k-points, 5,184-point k-mesh for the density of states): 19 s on 4 vCPUs (Intel Xeon)."]}}